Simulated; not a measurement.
{"formula": "KNi2S3", "space_group": "R-3m", "property": "relaxed structure and formation energy", "method": {"name": "r²SCAN", "program": "dft", "known_error": "On compounds other than oxides and halides in our tests, it missed measured formation enthalpies by 0.06 eV per atom and volumes by 1.6% on average. Its competing phases and elements may have used any of our builds. Put on one zero, their energies agreed within 0.13 meV per atom in nine of ten, but about one magnetic run in fifty ended in another state."}, "notes": ["A learned potential took the relaxation's first steps, and DFT finished it. No distortion of lower symmetry was looked for, except any that an order of spins or orbitals brings, so the crystal may be unstable against one.", "The hull is built from a list of measured and predicted phases of these elements, in the same method. Most of those were relaxed by a learned potential and then loosely by DFT, which in a few left the potential's cell as it was.", "In our tests the cohesive energies of 22 transition metals missed by 0.4 eV per atom on average, and a compound carries its elements' errors in proportion.", "A label such as Ni1 counts that element's sites, in the structure's order.", "The formation energy is relative to bcc K, ferromagnetic fcc Ni and orthorhombic S₈."], "structure": {"cell": {"a": 6.598, "c": 19.33}, "sites": [["K", "6c", 0, 0, 0.1936], ["Ni", "3a", 0, 0, 0], ["Ni", "9e", 0.5, 0, 0], ["S", "18h", 0.1623, 0.8377, 0.6082]], "relaxed_in": "r²SCAN", "before_relaxation": {"source": "a calculated one from the Alexandria database", "space_group": "R-3m", "cell": {"a": 6.697, "c": 19.35}, "sites": [["K", "6c", 0, 0, 0.1924], ["Ni", "3a", 0, 0, 0], ["Ni", "9e", 0.5, 0, 0], ["S", "18h", 0.1617, 0.8383, 0.6098]]}}, "values": {"formation_energy_eV_per_atom": -0.746, "energy_above_hull_meV_per_atom": 13, "cohesive_energy_eV_per_atom": 3.92, "band_gap_eV": 0.75, "gap_is_direct": true, "least_direct_gap_eV": 0.75, "density_g_per_cm3": 3.45, "volume_Å3_per_atom": 20.24, "magnetic_order": "none", "dimensions_of_bonding": 3, "is_polar": false, "nearest_neighbours_Å": {"Ni–S": 2.19, "K–S": 3.26}, "neighbours": {"K": "9 S (3 at 3.26 and 6 at 3.65 Å) and 3 Ni at 3.30 Å [3 more S at 4.26 Å]", "Ni1": "6 S at 2.26 Å [NiS₆ octahedron, angles 83 to 97°]", "Ni2": "4 S at 2.19 Å [NiS₄ square, angles 86 to 94°]", "S": "3 Ni (2 at 2.19 and 1 at 2.26 Å) and 3 K (1 at 3.26 and 2 at 3.65 Å)"}, "shortest_distances_of_other_pairs_Å": {"Ni–Ni": 3.3, "K–K": 3.95}, "lowest_mixture_of_other_formulas": [{"formula": "K2Ni3S4", "space_group": "Fddd", "share_of_atoms": 0.75, "formation_energy_eV_per_atom": -0.868, "structure_is_from": "the Materials Project"}, {"formula": "NiS2", "space_group": "Pa-3", "share_of_atoms": 0.25, "formation_energy_eV_per_atom": -0.429, "structure_is_from": "the Materials Project"}], "energy_above_that_mixture_meV_per_atom": 13}, "notes_on_the_results": {"notes": ["Through its 6 S, Ni1 shares edges with 6 Ni. Through its 4 S, Ni2 shares edges with 2 Ni, and corners with 4 Ni (Ni–S–Ni 98°). That count leaves out K.", "Learned potentials relaxed some other structures of this formula and put them higher, and DFT didn't calculate them. The nearest is in space group Cmcm, and is estimated to lie about 120 meV per atom higher.", "The relaxed crystal is itself among the listed phases, one built by analogy with a form of KPt₂S₃.", "No lower state came from starting with parallel spins.", "The band gap is direct, at the zone-boundary point k = (0, 0.5, 1). Here k is in the reciprocal axes of the conventional cell.", "At its size, the gap in r²SCAN is typically 20 to 40% too narrow, by our tests, and can be under half the real one."]}, "run_times": {"relaxation_and_ground_state": ["The learned potential PET-OMat, first guess at the structure, which DFT may not use (12 atoms): 9 s on 4 vCPUs (AMD EPYC).", "r²SCAN single point, 5 runs (12 atoms): from 7 s (200 k-points) to 17 s (4×4×4 k-mesh, spin-polarised, light settings) on 4 vCPUs, summing to 60 s.", "r²SCAN relaxation (12 atoms, 108 k-points, 5 steps): 7 s on 16 vCPUs (Intel Xeon).", "r²SCAN single point with band energies (12 atoms, 100 k-points, bands at 67 k-points): 12 s on 16 vCPUs (Intel Xeon).", "r²SCAN single point with band energies (12 atoms, 100 k-points, bands at 6 k-points): 5 s on 4 vCPUs (AMD EPYC).", "Together these used 10 vCPU-minutes."]}}